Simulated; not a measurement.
{"formula": "AcRhSnO6", "space_group": "P-31c", "property": "plasma frequency and Fermi velocity", "method": {"name": "r²SCAN", "program": "The DFT code and BoltzTraP2 26.3.1", "known_error": "In our tests on 28 metals, its plasma frequencies missed the measured ones by 13% in the median and were mostly too high, most of all in the magnets Fe and FeSn, at 1.7 and 2.6 times the measured."}, "notes": ["BoltzTraP2 interpolated the bands from 261 irreducible k-points. The sums over the Fermi surface are at 300 K, without spin–orbit coupling. The plasma frequency is Drude's, unscreened. All electrons are taken to have one mean free path λ, which isn't calculated. Correlations that make electrons heavier are left out.", "These are the figures of the magnetic order that is given, and can change much with that order.", "The remaining notes are on the crystal's structure and ground state.", "Without a U, r²SCAN can turn an insulating oxide or halide with moments into a metal.", "The magnetic orders were compared without spin–orbit coupling, which is strong on Rh, and can change which is lowest.", "r²SCAN can give a metal moments that are too large, or that the real one lacks, and can choose the wrong order."], "caution": "Some of these results are doubtful; see the notes after them.", "values": {"plasma_frequency_eV": 0.38, "rms_fermi_velocity_1e5_m_per_s": 0.82, "resistivity_times_mean_free_path_1e-16_ohm_m2": 306, "lowest_plasma_frequency_eV": 0.36, "highest_plasma_frequency_eV": 0.39, "resistivity_times_mean_free_path_along_best_axis_1e-16_ohm_m2": 295, "resistivity_times_mean_free_path_along_worst_axis_1e-16_ohm_m2": 329, "spin_polarisation_of_current_percent": -100}, "structure": {"cell": {"a": 5.316, "c": 10.703}, "sites": [["Rh", "2c", "1/3", "2/3", 0.25], ["Ac", "2b", 0, 0, 0], ["Sn", "2d", "2/3", "1/3", 0.25], ["O", "12i", 0.0147, 0.3834, 0.1456]], "relaxed_in": "r²SCAN", "starting_structure": "a calculated one from the Alexandria database"}, "ground_state": {"method": "r²SCAN", "program": "dft", "energy_above_hull_meV_per_atom": 81, "magnetic_order": "ferromagnetic", "kind_of_order_is_decided_in_this_method": false}, "notes_on_the_results": {"notes": ["The plasma frequency is 0.39 eV in the ab plane and 0.36 along c, with a root mean square of 0.38.", "The resistivity times λ is 295 × 10⁻¹⁶ Ω m² in the ab plane and 329 along c, with a harmonic mean of 306.", "The mean plasma frequency is 0.00 eV for the majority spin and 0.38 eV for the minority spin, which add in squares. In these sums the two spins have 0.00 and 0.12 states per eV and atom. With one relaxation time, the current's spin polarisation is 100%, in favour of the minority spin.", "In this method it has few carriers, whose number rests on a slight overlap of the bands, so these figures are only rough.", "The remaining notes are on the crystal's structure and ground state.", "The magnetic order is undecided, since the lowest states are too close to rank with confidence.", "The Rh ions lie on a symmetry axis and, by a rough count from the net moment, may have their d level partly filled, and no run started from a Jahn–Teller distortion that alternates from ion to ion. So r²SCAN could have missed a gap that needs such a distortion, or an order of the orbitals or charges."]}, "run_times": {"this_property": ["r²SCAN single point with band energies, 5 runs (18 atoms, 600 k-points, spin-polarised): from 87 s (bands at 44 k-points) to 2.5 min (bands at 261 k-points) on 16 vCPUs (Intel Xeon), summing to 10 min.", "BoltzTraP2, band interpolation and Boltzmann transport, 3 runs (18 atoms, 6 bands): from 2 s (44 irreducible k-points) to 3 s (261 irreducible k-points) on 4 vCPUs (AMD EPYC), summing to 7 s.", "Together these used 2.7 vCPU-hours."]}}